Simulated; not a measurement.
{"formula": "HoNiSb", "space_group": "F-43m", "property": "lattice thermal conductivity", "of": {"temperature_K": 600}, "method": {"name": "the phonons' Boltzmann equation with three-phonon, four-phonon and isotope scattering, and wave-like tunnelling between branches, on forces from r²SCAN", "program": "Our DFT code, phono3py 4.13 and FourPhonon 1.3, with our own scripts for the force constants", "known_error": "In our test of r²SCAN near 300 K on 44 crystals that are bonded in three dimensions, it lay typically 13% above single crystals' measured values and 50% above polycrystals', and one in ten was off by a factor of 2."}, "notes": ["The conductivity is a mean over directions, for the perfect lattice as it is at 0 K, whether or not that survives to this temperature.", "The force constants were fitted to the forces in 78 randomly displaced supercells, with Born charges found by perturbation theory in our DFT code with r²SCAN.", "The strongest bonds set the cubic forces' share, which says little of a loosely held atom.", "The carriers' medians are weighted by the heat that each mode carries, and that of the free path needn't be the product of the other two. These medians follow whichever modes still carry the heat, so more scattering can raise them.", "Branches are counted from the lowest at each wavevector.", "The phonons' mesh has 4,913 wavevectors, and a listed mode's share of the heat is that of all its equivalent wavevectors together. The modes nearest Γ also stand for the longer waves that the mesh misses, so their shares, and those of the lowest frequencies, depend on the mesh.", "Tunnelling between branches is in the conductivity, and is left out of the shares of the heat and of the medians.", "The 4f levels of Ho, which scatter phonons and hold heat in a real crystal, are left out.", "Wavevectors q are in the reciprocal axes of the conventional cell.", "Our tests of these vibrations against measurement had no crystal with a partly filled 4f shell in the core.", "The values leave out spin–orbit coupling.", "The remaining notes are on the crystal's structure and ground state.", "Ho is calculated as trivalent, with its 4f electrons held in the core, so their moment and levels are left out. Its PAW file is pslibrary's, regenerated with an added f projector that was set by agreement with VASP.", "The ground state's values with spin–orbit coupling are our DFT code's without it, plus the changes that VASP finds in r²SCAN, since our DFT code can't add it with our PAW files that hold 4f electrons in the core."], "caution": "The crystal's structure or ground state is in some doubt; see the notes after the results.", "structure": {"cell": {"a": 6.288}, "sites": [["Ho", "4a", 0, 0, 0], ["Ni", "4c", 0.25, 0.25, 0.25], ["Sb", "4b", 0.5, 0.5, 0.5]], "relaxed_in": "r²SCAN", "starting_structure": "a measured one from the Crystallography Open Database"}, "values": {"conductivity_W_per_m_K": 4.7, "isotopically_pure_conductivity_W_per_m_K": 4.7, "conductivity_in_100_nm_grains_W_per_m_K": 3.7, "frequency_below_which_heat_is_carried_in_100_nm_grains_cm-1": {"50%": 79, "90%": 146}, "percent_of_heat_by_the_lowest_three_branches_in_100_nm_grains": 79, "lattice_thermal_diffusivity_mm2_per_s": 2.4, "isochoric_heat_capacity_MJ_per_m3_K": 1.98, "heat_carriers": {"median_free_path_nm": 16, "median_speed_km_per_s": 2.4, "median_lifetime_ps": 7.0, "percent_of_heat_capacity_that_carries_half_the_heat": 3.2}, "frequency_below_which_heat_is_carried_cm-1": {"50%": 70, "90%": 145}, "percent_of_heat_by_frequency_cm-1": {"0 to 20": 4, "20 to 40": 16, "40 to 60": 21, "60 to 80": 17, "80 to 100": 10, "100 to 120": 12, "120 to 140": 5, "140 to 160": 13, "over 160": 1}, "percent_of_heat_by_branch": {"1": 21, "2": 25, "3": 37, "4": 9, "5": 6, "6": 2, "7 to 9": 1}, "modes_that_carry_the_most_heat": [{"branch": 3, "at": "q = (3/17, 1/17, 1/17)", "equivalent_wavevectors": 24, "frequency_cm-1": 47, "speed_km_per_s": 4.4, "lifetime_ps": 20, "percent_of_heat": 3.6}, {"branch": 3, "at": "q = (1/17, 1/17, 1/17)", "equivalent_wavevectors": 8, "frequency_cm-1": 24, "speed_km_per_s": 4.3, "lifetime_ps": 44, "percent_of_heat": 3.5}, {"branch": 3, "at": "q = (2/17, 2/17, 0)", "equivalent_wavevectors": 12, "frequency_cm-1": 39, "speed_km_per_s": 4.3, "lifetime_ps": 26, "percent_of_heat": 2.4}, {"branch": 2, "at": "q = (5/17, 3/17, 1/17)", "equivalent_wavevectors": 48, "frequency_cm-1": 51, "speed_km_per_s": 2.7, "lifetime_ps": 14, "percent_of_heat": 1.7}, {"branch": 2, "at": "q = (1/17, 1/17, 1/17)", "equivalent_wavevectors": 8, "frequency_cm-1": 15, "speed_km_per_s": 2.8, "lifetime_ps": 47, "percent_of_heat": 1.6}, {"branch": 1, "at": "q = (1/17, 1/17, 1/17)", "equivalent_wavevectors": 8, "frequency_cm-1": 15, "speed_km_per_s": 2.8, "lifetime_ps": 47, "percent_of_heat": 1.6}, {"branch": 3, "at": "q = (2/17, 2/17, 2/17)", "equivalent_wavevectors": 8, "frequency_cm-1": 47, "speed_km_per_s": 4.2, "lifetime_ps": 29, "percent_of_heat": 1.5}, {"branch": 3, "at": "q = (3/17, 3/17, 1/17)", "equivalent_wavevectors": 24, "frequency_cm-1": 59, "speed_km_per_s": 4.1, "lifetime_ps": 10, "percent_of_heat": 1.4}], "heat_capacity_weighted_anharmonic_linewidth_percent_of_frequency": 2.3, "cubic_forces_at_classical_thermal_displacements_percent_of_harmonic": 20, "four_phonon_percent_of_heat_carrying_phonons_scattering": 13, "tunnelling_percent_of_conductivity": 2}, "ground_state": {"method": "r²SCAN", "program": "our DFT code", "energy_above_hull_meV_per_atom": 0, "magnetic_order_without_4f_moments": "none"}, "notes_on_the_results": {"notes": ["The conductivity would be 19% higher without four-phonon scattering, and 2% lower in the relaxation-time approximation.", "Our own correction for the longest sound waves, which phono3py's mesh samples poorly, gives 5% of the conductivity.", "The grains' walls are taken to scatter every phonon. The conductivity in grains includes 0.11 W/(m K) of tunnelling, which was calculated again with the walls' scattering added to the modes' widths.", "By the fitted force constants, the lowest optical mode at Γ is 162 cm⁻¹, with 60% of its kinetic energy on Sb and 40% on Ho; and the lowest mode of the waves that double the cell, at X, is 84 cm⁻¹, moving the atoms mostly along the wavevector, with 65% of its kinetic energy on Ho and 35% on Sb. A mode can be low because its atoms are heavy, so these shares needn't show which atom is held most loosely.", "A separate calculation of its harmonic spectrum, by frozen waves, found no imaginary mode at its own wavevectors.", "The remaining notes are on the crystal's structure and ground state.", "Without spin–orbit coupling, a narrow gap in r²SCAN of a compound of Sb, Te, Hg or Tl can be too wide as well as too narrow."]}, "run_times": {"this_property": ["Drawing of randomly displaced supercells: 1 s on 4 vCPUs (Intel Xeon).", "Our DFT code, r²SCAN single point, 82 runs: from 13 s (18 atoms, 48 k-points) to 75 s (30 atoms, 80 k-points) on 16 vCPUs (AMD EPYC), summing to 44 min.", "Our DFT code, r²SCAN DFPT permittivity and Born charges with their ground state (3 atoms, 7×7×7 k-mesh, 10×10×10 non-uniform k-mesh for the field's response in a reduced basis): 78 s on 4 vCPUs (AMD EPYC).", "phono3py and FourPhonon, phonon Boltzmann transport with three-phonon scattering and randomly sampled four-phonon processes, after a fit of force constants to given forces (3 atoms, 4,913 three-phonon q-points): 82 s on 16 vCPUs (Intel Xeon).", "Together these used 12 vCPU-hours."]}}